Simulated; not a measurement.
{"formula": "TiCr2", "space_group": "P6_3/mmc", "property": "surface energy and work function", "of": {"face": "(0 0 0 1)", "termination": "half a plane of Cr, with Ti at 0.47 Å beneath it as cut"}, "method": {"name": "r²SCAN on a slab", "program": "dft", "known_error": "In our r²SCAN tests, work functions were 0.2 eV too low on average and up to 0.7 (37 faces of 16 crystals), and five elements' mean surface energies within 21% of measurement; compounds' are untested."}, "notes": ["The slab has no spin, so any moment that Cr would take up at the face is left out.", "The surface stress is rough: in our test on one face of a metal, it went from 0.8 to 1.9 N/m with the mesh and the thickness.", "The cut leaves half of one plane on each side, and a face that ends in a whole plane can have very different values.", "The cut breaks 44.1 Ti–Cr (2.78 to 2.84 Å), 14.7 Cr–Cr (2.41 Å) and 14.7 Ti–Ti (2.96 Å) bonds per nm², for the two new faces together.", "The slab is bare and stoichiometric. A learned potential (PET-OMat) chose its cut and starting positions, from which r²SCAN relaxed it. A reconstruction may have been missed, and no other thickness was tried.", "The remaining notes are on the crystal's structure and ground state.", "A real form can lie above another if it is made at high pressure or temperature. DFT can also misrank two forms, as r²SCAN puts rutile above anatase, and hcp Co above bcc.", "r²SCAN puts the magnetic metals Cr, Fe and Co too low in energy beside many of their compounds, so one that has been made can seem unstable, most of all where that element is among its competing phases."], "caution": "The crystal's structure or ground state is in some doubt; see the notes after the results.", "values": {"surface_energy_J_per_m2": 3.36, "work_function_eV": 3.07, "tensile_surface_stress_averaged_over_directions_N_per_m": 3.4, "outer_atoms_move_out_from_slab_middle_A": {"Cr": -0.27}}, "structure": {"cell": {"a": 4.856, "c": 7.784}, "sites": [["Ti", "4f", "1/3", "2/3", 0.0604], ["Cr", "2a", 0, 0, 0], ["Cr", "6h", 0.8301, 0.6602, 0.25]], "relaxed_in": "r²SCAN", "starting_structure": "a measured one from the Crystallography Open Database", "slab": {"atoms": 48, "thickness_A": 15.6, "surface_cell": {"a": 4.86, "b": 8.41, "gamma": 90.0}}}, "ground_state": {"method": "r²SCAN", "program": "dft", "energy_above_hull_meV_per_atom": 103, "magnetic_order": "none"}, "notes_on_the_results": {"notes": ["Another cut of this face gives 3.38 J/m², as the mean of its two sides.", "The remaining notes are on the crystal's structure and ground state.", "Its volume ends 6% smaller than in the measured structure from which it began, which is beyond the usual error.", "Another structure of this formula, one from the Materials Project in space group Fd-3m, lies 21 meV per atom below the crystal."]}, "run_times": {"this_property": ["The learned potential PET-OMat, first guess at the structure, which DFT may not use (12 atoms): 9 s on 4 vCPUs (Intel Xeon).", "The learned potential PET-OMat, screening and relaxations of candidate slabs, 3 runs (at most 112 atoms): from 70 s (1 face) to 2.8 min (12 faces) on 16 vCPUs (Intel Xeon), summing to 5.2 min.", "r²SCAN relaxation in a fixed cell, 5 runs (cell with vacuum): from 27 s (24 atoms, 64 k-points, 6 steps) to 5.8 min (72 atoms, 16 k-points, 8 steps) on 16 vCPUs, summing to 11 min.", "r²SCAN single point, 8 runs: from 21 s (24 atoms, 144 k-points, cell with vacuum) to 4.5 min (72 atoms, 36 k-points, cell with vacuum) on 16 vCPUs, summing to 11 min.", "r²SCAN single point, 2 runs (12 atoms, 1,296 k-points): 64 s to 6.5 min each on 4 vCPUs (Intel Xeon).", "Together these used 7.8 vCPU-hours.", "These runs were for 5 cuts of its faces together."]}}